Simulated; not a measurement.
{"series": "Guests making the same hops into vacancies of amorphous W₂N, in which only the guest changes", "guest": "Al", "host": "amorphous W₂N", "what": "One Al atom on a site of W, hopping into a vacancy of that site's element beside it. A real glass needn't diffuse by vacancies, which can close up, above all when it's warm.", "method": "Plane-wave PAW DFT in our DFT code, in neutral cells at the host's own lattice, with a Gaussian smearing of 0.1 eV and no vibrational terms. r²SCAN relaxed the atoms to about 0.025 eV/Å, and ran climbing-image elastic bands to 0.06, at the one k-point (¼, ¼, ¼) and without the program's default test that a top has only one unstable direction. Its energies are single points with a search for lower electronic states, on a shifted 2×2×2 mesh, with a smooth cutoff centred on 510 eV, and are extrapolated to no smearing. PBEsol and RPBE have the same structures, scaled to the host's volume in that functional, with no relaxation or search of their own, so a very low barrier can come out negative. They start from r²SCAN's state, or for a foreign guest from V to Ni afresh, with a moment on it.", "search": "The learned potential PET-MAD-S 1.6 tried 24 random vacancies, each with up to three of its nearest like atoms. 23 stayed open at both ends of a hop with a barrier, and each took its easiest such hop. r²SCAN ran 12 of them for the host's own atom, and these are among those that it confirmed. So they aren't a fair sample of all its sites, and probably favour that atom over a guest. A guest starts from that atom's band. The potential also relaxed three bowed paths for it, and r²SCAN ran the lowest that went another way, if that was about as low. Other neighbours' hops, and the vacancy's way back round the guest, weren't tried.", "definitions": "The substitution energy is that of exchanging a host atom for the guest, with both elements as reservoirs. It and the binding count from any lower state to which the host relaxed once its atom was put back (host_settled_by_eV). A vacancy's formation energy is against its own element too. The binding is positive where the guest makes the vacancy cheaper to form. The barrier is the path's top over its start. The activation over the host's own atom is the guest's barrier, less that atom's on the same hop and less the binding. An element's reference is its crystal, relaxed in each functional: face-centred cubic Al; body-centred cubic W. A rate is (kT/h) exp(−barrier/kT), with that prefactor assumed, for a guest that is already at the start. It ignores the hop back, and so is no rate of diffusion. Neighbours lie within 0.45 Å of the sum of the two covalent radii. Charges and volumes are Bader's, and are null where the program warned of unstable basins at or beside the guest, and for Be, whose charges proved erratic. Moments are Hirshfeld's, and in a host that is otherwise no magnet a small one on the cell alone may be an artefact. atoms_near lists those within 3.6 Å of the guest, by their x, y and z from it in Å. band is at the one k-point, and gives each image's distance of the guest from its start in Å, and its energy in eV. Of the other bands, an unfinished one was usually stopped as too high, so its top is no saddle, and one to no well ends under 0.05 eV below its top. band's_warnings are the program's own codes. estimated_change_at_a_relaxed_volume_eV comes from the pressures and the bulk modulus, and isn't included in any value.", "lab_check": "This sort of host hasn't been checked. In metallic glasses, changes between guests in the main method's mean activation over the host's own atom missed those in measured activation energies of diffusion by 105% of their size.", "known_errors": "Sites differ, and one guest's barriers in one host scatter by a median 60% of their mean. A missed path leaves a barrier too high. Twice as many bowed paths from another seed moved 48 barriers by a mean of 0.000 eV (0.0% of their mean size). Going from the one k-point to the mesh moved 1309 barriers of voids and vacancies by a mean of 0.05 eV (5% of their mean size), and a 3×3×3 mesh then moved 16 voids' barriers by a mean of 0.02 eV (1% of their mean size). VASP's r²SCAN, on the same structures, differed from 23 barriers by a mean of 0.005 eV (0.5% of their mean size). The test of a top's order left 13 voids' barriers unchanged, 12 of them in metallic glasses. Three more, in trial cells of nitrides, gave no comparison, as the repeat found a lower start. No larger cell was tried.", "the_host": {"cells": "3 periodic cells with no surface, chosen from four or five for a low energy and no strong Bragg peak, though so small a cell can be partly ordered or demixed. Learned potentials quenched them from the melt (PET-MAD-S 1.6 at about 300 K/ps), with springs to keep hot anions from pairing. The learned PET-MAD-S 1.6 annealed each briefly and kept whichever of 520 or more local disturbances, swaps of unlike atoms among them, lowered it, and r²SCAN relaxed it to about zero stress. Such a glass can still settle further, and a deposited film can be more porous, less pure or crystalline.", "atoms_in_a_cell": {"N": 36, "W": 72}, "in_r²SCAN_without_spin": {"density_g_cm3": 16.05, "one_cell's_rough_bulk_modulus_GPa": 280, "states_at_the_Fermi_level_per_eV_and_atom": 0.44, "mean_Bader_charges_e": {"N": -1.51, "W": 0.76}}}, "over_the_hops": {"on_W_sites": {"substitution_energy_eV": {"count": 4, "mean": {"r²SCAN": -0.67, "PBEsol": -0.52, "RPBE": -0.59}, "r²SCAN's_range": [-0.81, -0.54], "r²SCAN's_standard_error": 0.06, "methods'_agreement_beyond_0.05_eV": {"on_each_member's_sign": {"agree": 4, "disagree": 0}, "on_each_pair's_order": {"agree": 3, "disagree": 1, "too_close_to_tell": 2}}}, "activation_over_the_host's_own_atom_eV": {"count": 3, "mean": {"r²SCAN": -0.84, "PBEsol": -0.92, "RPBE": -0.84}, "r²SCAN's_range": [-0.94, -0.64], "r²SCAN's_standard_error": 0.1, "methods'_agreement_beyond_0.05_eV": {"on_each_member's_sign": {"agree": 3, "disagree": 0}, "on_each_pair's_order": {"agree": 2, "disagree": 0, "too_close_to_tell": 1}}}}}, "hops": [{"hop": 1, "cell": 1, "between_sites_of": "W", "substitution_energy_eV": {"r²SCAN": -0.68, "PBEsol": -0.66, "RPBE": -0.68}, "activation_over_the_host's_own_atom_eV": {"r²SCAN": -0.64, "PBEsol": -0.66, "RPBE": -0.7}, "barrier_of_the_host's_own_atom_eV": {"r²SCAN": 1.27, "PBEsol": 1.15, "RPBE": 1.23}, "vacancy's_formation_energy_with_no_guest_eV": {"r²SCAN": 0.19, "PBEsol": 0.34, "RPBE": 0.08}, "in_r²SCAN": {"with_no_vacancy": {"distance_from_the_site_Å": 0.6, "neighbours": {"W": {"count": 10, "shortest_Å": 2.52, "mean_Å": 2.78}}, "charge_e": null, "moment_μB": 0.0}, "at_the_start": {"neighbours": {"N": {"count": 2, "shortest_Å": 2.26, "mean_Å": 2.29}, "W": {"count": 9, "shortest_Å": 2.6, "mean_Å": 2.88}}, "charge_e": 1.75, "volume_Å³": 7.6, "moment_μB": 0.0, "atoms_near": "N -0.47 1.18 1.88; N -0.54 -0.47 -2.21; W -1.91 1.12 -1.36; W 1.01 -1.78 -1.71; W 2.57 0.61 -0.59; W 0.38 -0.57 2.63; W 0.66 2.61 -1.01; W 1.36 2.12 1.48; W 1.59 -2.39 1.12; W -2.42 0.38 1.94; N -1.58 -1.37 2.47; W -1.30 2.86 0.88; W -2.06 -1.87 -2.02; W 1.03 0.63 -3.23"}, "at_the_top": {"neighbours": {"W": {"count": 8, "shortest_Å": 2.62, "mean_Å": 2.87}}, "charge_e": 1.35, "volume_Å³": 10.1, "moment_μB": 0.0, "atoms_near": "N -1.03 -0.57 2.20; N -0.04 0.32 -2.54; W 0.94 0.28 2.43; N 0.03 1.99 1.71; W 1.51 -0.98 -1.96; W -1.31 1.85 -1.53; W 2.09 -1.65 0.92; W -1.95 1.21 1.74; W -1.55 -1.07 -2.23; W 0.20 -2.93 -0.83; N -1.83 -2.50 -0.87; W 2.92 1.26 -0.74; W -0.17 -2.48 2.46"}, "moving_most_across_the_top": "the guest", "at_the_end": {"neighbours": {"N": {"count": 2, "shortest_Å": 1.92, "mean_Å": 1.98}, "W": {"count": 8, "shortest_Å": 2.7, "mean_Å": 2.91}}, "charge_e": 1.69, "volume_Å³": 8.7, "moment_μB": 0.0}, "jump_Å": 2.0, "neighbours_left_behind": 6, "other_atoms_that_moved_over_1_Å": [], "band": [[0.0, 0.0], [0.2, 0.08], [0.6, 0.28], [0.9, 0.36], [1.3, 0.21], [1.7, 0.05], [2.0, -0.04]], "moved_with_spin": false, "rise_in_the_cell's_pressure_from_start_to_top_GPa": -0.17, "estimated_change_at_a_relaxed_volume_eV": {"barrier": -0.01}}}, {"hop": 2, "cell": 1, "between_sites_of": "W", "doubts": ["Some of these results are doubtful; see the notes after them."], "substitution_energy_eV": {"r²SCAN": -0.54, "PBEsol": -0.44, "RPBE": -0.47}, "activation_over_the_host's_own_atom_eV": {"r²SCAN": -0.93, "PBEsol": -0.94, "RPBE": -0.9}, "barrier_of_the_host's_own_atom_eV": {"r²SCAN": 1.78, "PBEsol": 1.6, "RPBE": 1.62}, "vacancy's_formation_energy_with_no_guest_eV": {"r²SCAN": 1.09, "PBEsol": 1.42, "RPBE": 1.06}, "in_r²SCAN": {"with_no_vacancy": {"distance_from_the_site_Å": 0.1, "neighbours": {"W": {"count": 11, "shortest_Å": 2.58, "mean_Å": 2.83}}, "charge_e": 1.78, "volume_Å³": 6.4, "moment_μB": 0.0}, "at_the_start": {"neighbours": {"W": {"count": 11, "shortest_Å": 2.56, "mean_Å": 2.9}}, "charge_e": 1.62, "volume_Å³": 8.1, "moment_μB": 0.0, "atoms_near": "W -1.76 1.46 1.16; W 1.97 -1.17 -1.21; W -2.10 -1.44 1.11; W 0.73 -2.33 1.35; W 0.80 1.15 -2.44; W 2.42 0.25 1.56; W -0.41 -0.30 2.94; W -0.36 -2.85 -1.03; W 0.15 3.06 -0.34; W 0.65 2.17 2.15; W -0.77 -0.88 -3.06; N 1.98 2.40 -1.08"}, "at_the_top": {"neighbours": {"W": {"count": 10, "shortest_Å": 2.56, "mean_Å": 2.94}}, "charge_e": 1.64, "volume_Å³": 8.2, "moment_μB": 0.0, "atoms_near": "N -1.14 1.92 -1.05; W -0.03 0.74 2.45; W 0.80 -1.60 -1.89; W 2.37 0.45 -1.17; N -2.80 -0.57 -0.39; W -1.31 2.55 0.88; W -2.55 -0.07 1.60; W -1.40 -2.72 -0.16; W 1.74 2.39 0.94; W -0.47 -2.05 2.29; W -2.02 -1.06 -2.12; W -0.74 1.02 -2.88; W 0.61 3.04 -1.40"}, "moving_most_across_the_top": "the guest", "at_the_end": {"neighbours": {"N": {"count": 1, "shortest_Å": 2.13, "mean_Å": 2.13}, "W": {"count": 10, "shortest_Å": 2.62, "mean_Å": 2.92}}, "charge_e": 1.72, "volume_Å³": 7.7, "moment_μB": 0.0}, "jump_Å": 2.4, "neighbours_left_behind": 7, "other_atoms_that_moved_over_1_Å": [], "band": [[0.0, 0.0], [0.5, 0.06], [0.9, 0.16], [1.3, 0.49], [1.7, 0.75], [2.1, 0.88], [2.4, 0.85]], "moved_with_spin": false, "rise_in_the_cell's_pressure_from_start_to_top_GPa": -0.35, "estimated_change_at_a_relaxed_volume_eV": {"barrier": -0.01}}, "notes_on_the_results": {"doubts": ["The end lies under 0.05 eV below the top, on the band or in the single points, so the guest may fall straight back."]}}, {"hop": 3, "cell": 2, "between_sites_of": "W", "substitution_energy_eV": {"r²SCAN": -0.64, "PBEsol": -0.4, "RPBE": -0.55}, "activation_over_the_host's_own_atom_eV": {"r²SCAN": -0.94, "PBEsol": -1.15, "RPBE": -0.91}, "barrier_of_the_host's_own_atom_eV": {"r²SCAN": 2.74, "PBEsol": 2.79, "RPBE": 2.66}, "vacancy's_formation_energy_with_no_guest_eV": {"PBEsol": 0.62, "RPBE": 0.01}, "in_r²SCAN": {"with_no_vacancy": {"distance_from_the_site_Å": 0.6, "neighbours": {"N": {"count": 1, "shortest_Å": 1.94, "mean_Å": 1.94}, "W": {"count": 10, "shortest_Å": 2.7, "mean_Å": 2.88}}, "charge_e": 1.72, "volume_Å³": 7.3, "moment_μB": 0.0}, "at_the_start": {"neighbours": {"N": {"count": 1, "shortest_Å": 2.0, "mean_Å": 2.0}, "W": {"count": 10, "shortest_Å": 2.68, "mean_Å": 2.89}}, "charge_e": 1.56, "volume_Å³": 8.5, "moment_μB": 0.0, "atoms_near": "N -0.93 0.13 -1.76; W -0.34 2.27 1.38; W -1.65 1.87 -1.07; W 1.43 -1.87 1.43; W 2.12 0.91 1.52; W 2.42 -0.99 -0.99; W -0.09 -1.56 -2.35; N -0.33 -1.62 2.41; W 1.32 2.49 -0.85; W -2.63 0.26 1.55; W 0.10 0.19 3.16; W 0.77 0.97 -2.96; N 1.90 -2.92 -0.24; N -3.26 1.52 0.08"}, "at_the_top": {"neighbours": {"N": {"count": 1, "shortest_Å": 1.99, "mean_Å": 1.99}, "W": {"count": 5, "shortest_Å": 2.62, "mean_Å": 2.73}}, "charge_e": 1.79, "volume_Å³": 8.3, "moment_μB": 0.0, "atoms_near": "N 0.66 1.19 -1.45; N -0.40 -1.47 -1.86; N -1.22 -1.96 0.70; W -1.15 1.46 1.85; W 1.41 -0.48 -2.20; W -0.60 -1.18 2.39; W 0.50 -2.66 -0.55; N -2.67 0.38 0.64; W -0.08 2.80 -0.64; N 1.20 -0.47 2.70; N -1.78 2.74 0.37; N -2.43 0.95 -2.15; W 2.93 -0.69 1.71; W -0.72 1.53 -3.11"}, "moving_most_across_the_top": "the guest", "at_the_end": {"neighbours": {"N": {"count": 5, "shortest_Å": 1.85, "mean_Å": 1.94}, "W": {"count": 6, "shortest_Å": 2.89, "mean_Å": 3.02}}, "charge_e": 2.51, "volume_Å³": 3.5, "moment_μB": 0.0}, "jump_Å": 3.29, "neighbours_left_behind": 8, "other_atoms_that_moved_over_1_Å": [], "band": [[0.0, 0.0], [0.1, 0.16], [0.0, 0.15], [0.1, 0.36], [0.0, 0.14], [0.1, 0.16], [0.0, 0.01], [0.9, 0.62], [1.9, 1.88], [2.9, 1.19], [3.3, 0.63]], "moved_with_spin": false, "rise_in_the_cell's_pressure_from_start_to_top_GPa": -0.04, "estimated_change_at_a_relaxed_volume_eV": {"barrier": 0.0}}}, {"hop": 4, "cell": 3, "between_sites_of": "W", "no_binding": "The guest's places with and without the vacancy are 1.0 Å apart, so the difference between two sites might count as binding.", "doubts": ["Some of these results are doubtful; see the notes after them."], "substitution_energy_eV": {"r²SCAN": -0.81, "PBEsol": -0.6, "RPBE": -0.67}, "barrier_of_the_host's_own_atom_eV": {"r²SCAN": 0.93, "PBEsol": 0.78, "RPBE": 0.89}, "vacancy's_formation_energy_with_no_guest_eV": {"PBEsol": 1.9, "RPBE": 1.42}, "in_r²SCAN": {"with_no_vacancy": {"distance_from_the_site_Å": 0.1, "neighbours": {"W": {"count": 11, "shortest_Å": 2.61, "mean_Å": 2.84}}, "charge_e": 1.64, "volume_Å³": 7.1, "moment_μB": 0.0}, "at_the_start": {"neighbours": {"W": {"count": 8, "shortest_Å": 2.56, "mean_Å": 2.75}}, "charge_e": 1.73, "volume_Å³": 7.4, "moment_μB": 0.0, "atoms_near": "W -0.45 -2.52 -0.09; W 1.71 2.04 0.18; W 0.48 1.42 -2.26; W -1.65 -0.95 1.94; W -1.13 1.82 1.69; W -0.71 -1.03 -2.45; W 1.94 -1.69 1.26; W 2.83 -0.10 -1.03; N 0.23 3.01 -0.97; N -2.49 2.13 -0.58"}, "at_the_top": {"neighbours": {"N": {"count": 1, "shortest_Å": 2.37, "mean_Å": 2.37}, "W": {"count": 6, "shortest_Å": 2.64, "mean_Å": 2.71}}, "charge_e": 1.83, "volume_Å³": 7.1, "moment_μB": 0.0, "atoms_near": "N -1.65 1.64 -0.47; W -0.43 1.59 2.07; W 0.00 -1.29 -2.31; W -0.97 -1.18 2.18; W 0.23 -2.65 0.17; W 1.18 1.20 -2.08; W 2.35 1.72 0.37; N 0.92 2.75 -0.76; N -3.26 -0.63 -0.54; W -2.51 -2.43 0.08; W 3.38 -0.35 -0.84"}, "moving_most_across_the_top": "the guest", "at_the_end": {"neighbours": {"N": {"count": 1, "shortest_Å": 2.0, "mean_Å": 2.0}, "W": {"count": 6, "shortest_Å": 2.66, "mean_Å": 2.82}}, "charge_e": 1.89, "volume_Å³": 7.0, "moment_μB": 0.0}, "jump_Å": 1.28, "neighbours_left_behind": 3, "other_atoms_that_moved_over_1_Å": [], "band": [[0.0, 0.0], [0.1, 0.05], [0.2, 0.02], [0.4, -0.35], [0.2, 0.01], [0.1, 0.03], [0.0, 0.0], [0.1, 0.12], [0.8, 0.39], [1.2, 0.31], [1.3, 0.31]], "band's_warnings": ["neb_end_point"], "moved_with_spin": false, "rise_in_the_cell's_pressure_from_start_to_top_GPa": -0.87, "estimated_change_at_a_relaxed_volume_eV": {"barrier": -0.04}}, "notes_on_the_results": {"doubts": ["Between its ends the band dips 0.3 eV below both, so the barrier isn't that of leaving the lowest state on the way."]}}], "run_times": ["r²SCAN relaxations and elastic bands in our DFT code, for a hop into a vacancy, 8 runs (107 atoms): 23 to 108 s each on one H200.", "searches for lower electronic states, and single points in r²SCAN, PBEsol and RPBE, in our DFT code, 15 runs (107 to 108 atoms): 32 to 96 s each on one H200.", "a search for paths on the learned potential PET-MAD-S 1.6, 4 runs (107 atoms): 620 to 794 s each on 4 vCPUs (AMD EPYC).", "r²SCAN relaxations in our DFT code, of a guest on the host's site, 4 runs (108 atoms): 125 to 176 s each on 8 vCPUs (AMD EPYC).", "r²SCAN relaxation of an element's crystal in our DFT code, 2 runs (1 atoms): 6 to 9 s each on 8 vCPUs (AMD EPYC).", "PBEsol relaxation of an element's crystal in our DFT code, 2 runs (1 atoms): 5 to 7 s each on 8 vCPUs (AMD EPYC).", "RPBE relaxation of an element's crystal in our DFT code, 2 runs (1 atoms): 6 to 8 s each on 8 vCPUs (AMD EPYC)."]}